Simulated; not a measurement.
{"formula": "BaHo2O4", "space_group": "Pnma", "property": "infrared spectrum", "method": {"name": "r²SCAN, from the harmonic vibrations at Γ and the Born charges", "program": "our DFT code", "known_error": "In our tests of r²SCAN on 200 measured infrared and Raman lines of 41 crystals, half of the frequencies were within 1.6% and nine in ten within 7%, soft ones worst, but no intensity was compared with a measurement; none of those tests used our PAW files with 4f in the core."}, "notes": ["By symmetry, the optical modes are 14Ag + 7B1g + 14B2g + 7B3g, seen in Raman spectra alone; 13B1u + 6B2u + 13B3u, seen in infrared spectra alone; and 7Au, seen in neither.", "Only a few kinds of bond are examined in naming a mode's motion, so it may also stretch others.", "The lines are at their harmonic, transverse frequencies. Stability away from Γ wasn't calculated. Intensities are areas, averaged over directions and for a mole of the formula as it's written. A relative one has the largest as 100, and is null where symmetry forbids the line. Brackets give the direction of the field that is absorbed. Only the main shares of the kinetic energy are given.", "The remaining notes are on the crystal's structure and ground state.", "Ho is calculated as trivalent, with its 4f electrons held in the core, so their moment and levels are left out. Its PAW file is pslibrary's, regenerated with an added f projector that was set by agreement with VASP.", "The gap in r²SCAN is usually too narrow, but the 4f levels that are left out, above all Pr's and Tb's, can really lie inside a wide gap, and make the real one narrower still."], "caution": "The crystal's structure or ground state is in some doubt; see the notes after the results.", "values": {"infrared_active_lines": 32, "strongest_line_cm-1": 251, "its_intensity_km_per_mol": 1931, "total_intensity_km_per_mol": 5558, "highest_polar_longitudinal_frequency_cm-1": 582, "lines": [{"frequency_cm-1": 51, "symmetry": "Au", "relative_intensity": null, "raman_active": false, "kinetic_energy": "Ho 59%, Ba 35%"}, {"frequency_cm-1": 64, "symmetry": "B1g", "relative_intensity": null, "raman_active": true, "kinetic_energy": "Ba 88%"}, {"frequency_cm-1": 67, "symmetry": "Au", "relative_intensity": null, "raman_active": false, "kinetic_energy": "Ho 80%"}, {"frequency_cm-1": 68, "symmetry": "B2u (∥ b)", "relative_intensity": 0, "raman_active": false, "kinetic_energy": "Ho 54%, Ba 44%"}, {"frequency_cm-1": 68, "symmetry": "B1u (∥ c)", "relative_intensity": 0, "raman_active": false, "kinetic_energy": "Ho 54%, Ba 40%"}, {"frequency_cm-1": 69, "symmetry": "B3g", "relative_intensity": null, "raman_active": true, "kinetic_energy": "Ba 99%"}, {"frequency_cm-1": 69, "symmetry": "Ag", "relative_intensity": null, "raman_active": true, "kinetic_energy": "Ho 68%, Ba 25%"}, {"frequency_cm-1": 73, "symmetry": "B3u (∥ a)", "relative_intensity": 0, "raman_active": false, "kinetic_energy": "Ho 53%, Ba 38%"}, {"frequency_cm-1": 77, "symmetry": "Au", "relative_intensity": null, "raman_active": false, "kinetic_energy": "Ba 51%, Ho 48%"}, {"frequency_cm-1": 78, "symmetry": "B3u (∥ a)", "relative_intensity": 0, "raman_active": false, "kinetic_energy": "Ho 81%"}, {"frequency_cm-1": 79, "symmetry": "B1g", "relative_intensity": null, "raman_active": true, "kinetic_energy": "Ho 96%"}, {"frequency_cm-1": 84, "symmetry": "B3g", "relative_intensity": null, "raman_active": true, "kinetic_energy": "Ho 97%"}, {"frequency_cm-1": 86, "symmetry": "B2u (∥ b)", "relative_intensity": 0, "raman_active": false, "kinetic_energy": "Ho 69%, Ba 29%"}, {"frequency_cm-1": 92, "symmetry": "Ag", "relative_intensity": null, "raman_active": true, "kinetic_energy": "Ba 78%, Ho 21%"}, {"frequency_cm-1": 92, "symmetry": "B2g", "relative_intensity": null, "raman_active": true, "kinetic_energy": "Ho 60%, Ba 38%"}, {"frequency_cm-1": 94, "symmetry": "B3g", "relative_intensity": null, "raman_active": true, "kinetic_energy": "Ho 97%"}, {"frequency_cm-1": 97, "symmetry": "B1u (∥ c)", "relative_intensity": 0, "raman_active": false, "kinetic_energy": "Ho 85%"}, {"frequency_cm-1": 101, "symmetry": "B1g", "relative_intensity": null, "raman_active": true, "kinetic_energy": "Ho 87%"}, {"frequency_cm-1": 101, "symmetry": "B2g", "relative_intensity": null, "raman_active": true, "kinetic_energy": "Ho 51%, Ba 47%"}, {"frequency_cm-1": 114, "symmetry": "Ag", "relative_intensity": null, "raman_active": true, "kinetic_energy": "Ba 51%, Ho 46%"}, {"frequency_cm-1": 120, "symmetry": "B3u (∥ a)", "relative_intensity": 0, "raman_active": false, "kinetic_energy": "Ho 56%, Ba 33%"}, {"frequency_cm-1": 124, "symmetry": "B1u (∥ c)", "relative_intensity": 2, "raman_active": false, "kinetic_energy": "Ho 65%, Ba 23%"}, {"frequency_cm-1": 129, "symmetry": "B2g", "relative_intensity": null, "raman_active": true, "kinetic_energy": "Ho 45%, Ba 40%, O 15%"}, {"frequency_cm-1": 140, "symmetry": "B1u (∥ c)", "relative_intensity": 3, "raman_active": false, "kinetic_energy": "Ba 50%, Ho 42%"}, {"frequency_cm-1": 149, "symmetry": "B3u (∥ a)", "relative_intensity": 6, "raman_active": false, "kinetic_energy": "Ba 65%, Ho 24%"}, {"frequency_cm-1": 153, "symmetry": "Ag", "relative_intensity": null, "raman_active": true, "kinetic_energy": "Ho 92%"}, {"frequency_cm-1": 160, "symmetry": "B2g", "relative_intensity": null, "raman_active": true, "kinetic_energy": "Ba 57%, Ho 38%"}, {"frequency_cm-1": 167, "symmetry": "B2g", "relative_intensity": null, "raman_active": true, "kinetic_energy": "Ho 83%"}, {"frequency_cm-1": 170, "symmetry": "B3u (∥ a)", "relative_intensity": 0, "raman_active": false, "kinetic_energy": "Ho 63%, Ba 27%"}, {"frequency_cm-1": 172, "symmetry": "Ag", "relative_intensity": null, "raman_active": true, "kinetic_energy": "Ho 62%, O 20%, Ba 18%"}, {"frequency_cm-1": 176, "symmetry": "B1u (∥ c)", "relative_intensity": 0, "raman_active": false, "kinetic_energy": "Ba 50%, Ho 41%"}, {"frequency_cm-1": 185, "symmetry": "Ag", "relative_intensity": null, "raman_active": true, "kinetic_energy": "Ho 58%, O 27%, Ba 15%"}, {"frequency_cm-1": 186, "symmetry": "B2g", "relative_intensity": null, "raman_active": true, "kinetic_energy": "Ho 88%"}, {"frequency_cm-1": 214, "symmetry": "B2g", "relative_intensity": null, "raman_active": true, "kinetic_energy": "O 82%"}, {"frequency_cm-1": 215, "symmetry": "B1u (∥ c)", "relative_intensity": 1, "raman_active": false, "kinetic_energy": "O 94%"}, {"frequency_cm-1": 235, "symmetry": "B3u (∥ a)", "relative_intensity": 12, "raman_active": false, "kinetic_energy": "O 80%, Ho 17%"}, {"frequency_cm-1": 240, "symmetry": "Ag", "relative_intensity": null, "raman_active": true, "kinetic_energy": "O 73%, Ho 23%"}, {"frequency_cm-1": 245, "symmetry": "B3u (∥ a)", "relative_intensity": 4, "raman_active": false, "kinetic_energy": "O 85%"}, {"frequency_cm-1": 251, "symmetry": "B2u (∥ b)", "relative_intensity": 100, "raman_active": false, "kinetic_energy": "O 88%", "motion": "stretches Ho–O"}, {"frequency_cm-1": 263, "symmetry": "B1u (∥ c)", "relative_intensity": 68, "raman_active": false, "kinetic_energy": "O 83%, Ho 17%"}, {"frequency_cm-1": 266, "symmetry": "Au", "relative_intensity": null, "raman_active": false, "kinetic_energy": "O 93%", "motion": "stretches Ho–O"}, {"frequency_cm-1": 272, "symmetry": "Ag", "relative_intensity": null, "raman_active": true, "kinetic_energy": "O 73%, Ho 23%"}, {"frequency_cm-1": 274, "symmetry": "Au", "relative_intensity": null, "raman_active": false, "kinetic_energy": "O 93%", "motion": "stretches Ho–O"}, {"frequency_cm-1": 281, "symmetry": "B1u (∥ c)", "relative_intensity": 0, "raman_active": false, "kinetic_energy": "O 87%", "motion": "stretches Ho–O"}, {"frequency_cm-1": 281, "symmetry": "B3u (∥ a)", "relative_intensity": 60, "raman_active": false, "kinetic_energy": "O 90%", "motion": "stretches Ho–O"}, {"frequency_cm-1": 289, "symmetry": "B2u (∥ b)", "relative_intensity": 0, "raman_active": false, "kinetic_energy": "O 97%", "motion": "stretches Ho–O"}, {"frequency_cm-1": 289, "symmetry": "B1g", "relative_intensity": null, "raman_active": true, "kinetic_energy": "O 96%", "motion": "stretches Ho–O"}, {"frequency_cm-1": 297, "symmetry": "B3g", "relative_intensity": null, "raman_active": true, "kinetic_energy": "O 97%", "motion": "stretches Ho–O"}, {"frequency_cm-1": 315, "symmetry": "B2g", "relative_intensity": null, "raman_active": true, "kinetic_energy": "O 95%", "motion": "stretches Ho–O"}, {"frequency_cm-1": 323, "symmetry": "B3g", "relative_intensity": null, "raman_active": true, "kinetic_energy": "O 98%", "motion": "stretches Ho–O"}, {"frequency_cm-1": 326, "symmetry": "Ag", "relative_intensity": null, "raman_active": true, "kinetic_energy": "O 99%", "motion": "stretches Ho–O"}, {"frequency_cm-1": 328, "symmetry": "B1g", "relative_intensity": null, "raman_active": true, "kinetic_energy": "O 99%", "motion": "stretches Ho–O"}, {"frequency_cm-1": 329, "symmetry": "B3u (∥ a)", "relative_intensity": 0, "raman_active": false, "kinetic_energy": "O 94%", "motion": "stretches Ho–O"}, {"frequency_cm-1": 332, "symmetry": "B2g", "relative_intensity": null, "raman_active": true, "kinetic_energy": "O 96%", "motion": "stretches Ho–O"}, {"frequency_cm-1": 343, "symmetry": "Au", "relative_intensity": null, "raman_active": false, "kinetic_energy": "O 100%", "motion": "stretches Ho–O"}, {"frequency_cm-1": 345, "symmetry": "B2u (∥ b)", "relative_intensity": 0, "raman_active": false, "kinetic_energy": "O 100%", "motion": "stretches Ho–O"}, {"frequency_cm-1": 359, "symmetry": "Ag", "relative_intensity": null, "raman_active": true, "kinetic_energy": "O 97%", "motion": "stretches Ho–O"}, {"frequency_cm-1": 363, "symmetry": "B1u (∥ c)", "relative_intensity": 0, "raman_active": false, "kinetic_energy": "O 95%", "motion": "stretches Ho–O"}, {"frequency_cm-1": 376, "symmetry": "B3g", "relative_intensity": null, "raman_active": true, "kinetic_energy": "O 100%", "motion": "stretches Ho–O"}, {"frequency_cm-1": 377, "symmetry": "B1g", "relative_intensity": null, "raman_active": true, "kinetic_energy": "O 100%", "motion": "stretches Ho–O"}, {"frequency_cm-1": 379, "symmetry": "B1u (∥ c)", "relative_intensity": 16, "raman_active": false, "kinetic_energy": "O 98%", "motion": "stretches Ho–O"}, {"frequency_cm-1": 383, "symmetry": "B2u (∥ b)", "relative_intensity": 2, "raman_active": false, "kinetic_energy": "O 99%", "motion": "stretches Ho–O"}, {"frequency_cm-1": 384, "symmetry": "B2g", "relative_intensity": null, "raman_active": true, "kinetic_energy": "O 96%", "motion": "stretches Ho–O"}, {"frequency_cm-1": 384, "symmetry": "Au", "relative_intensity": null, "raman_active": false, "kinetic_energy": "O 99%", "motion": "stretches Ho–O"}, {"frequency_cm-1": 388, "symmetry": "B3g", "relative_intensity": null, "raman_active": true, "kinetic_energy": "O 99%", "motion": "stretches Ho–O"}, {"frequency_cm-1": 390, "symmetry": "B1g", "relative_intensity": null, "raman_active": true, "kinetic_energy": "O 99%", "motion": "stretches Ho–O"}, {"frequency_cm-1": 413, "symmetry": "Ag", "relative_intensity": null, "raman_active": true, "kinetic_energy": "O 99%", "motion": "stretches Ho–O"}, {"frequency_cm-1": 421, "symmetry": "B3u (∥ a)", "relative_intensity": 7, "raman_active": false, "kinetic_energy": "O 98%", "motion": "stretches Ho–O"}, {"frequency_cm-1": 430, "symmetry": "B2g", "relative_intensity": null, "raman_active": true, "kinetic_energy": "O 99%", "motion": "stretches Ho–O"}, {"frequency_cm-1": 433, "symmetry": "Ag", "relative_intensity": null, "raman_active": true, "kinetic_energy": "O 99%", "motion": "stretches Ho–O"}, {"frequency_cm-1": 461, "symmetry": "B3u (∥ a)", "relative_intensity": 0, "raman_active": false, "kinetic_energy": "O 95%", "motion": "stretches Ho–O"}, {"frequency_cm-1": 471, "symmetry": "B1u (∥ c)", "relative_intensity": 1, "raman_active": false, "kinetic_energy": "O 94%"}, {"frequency_cm-1": 480, "symmetry": "B2g", "relative_intensity": null, "raman_active": true, "kinetic_energy": "O 96%", "motion": "stretches Ho–O"}, {"frequency_cm-1": 486, "symmetry": "Ag", "relative_intensity": null, "raman_active": true, "kinetic_energy": "O 100%", "motion": "stretches Ho–O"}, {"frequency_cm-1": 542, "symmetry": "B3u (∥ a)", "relative_intensity": 0, "raman_active": false, "kinetic_energy": "O 93%", "motion": "stretches Ho–O"}, {"frequency_cm-1": 542, "symmetry": "B1u (∥ c)", "relative_intensity": 0, "raman_active": false, "kinetic_energy": "O 98%", "motion": "stretches Ho–O"}, {"frequency_cm-1": 546, "symmetry": "B2g", "relative_intensity": null, "raman_active": true, "kinetic_energy": "O 97%", "motion": "stretches Ho–O"}, {"frequency_cm-1": 572, "symmetry": "B3u (∥ a)", "relative_intensity": 0, "raman_active": false, "kinetic_energy": "O 100%", "motion": "stretches Ho–O"}, {"frequency_cm-1": 575, "symmetry": "B1u (∥ c)", "relative_intensity": 0, "raman_active": false, "kinetic_energy": "O 97%", "motion": "stretches Ho–O"}, {"frequency_cm-1": 576, "symmetry": "B2g", "relative_intensity": null, "raman_active": true, "kinetic_energy": "O 97%", "motion": "stretches Ho–O"}, {"frequency_cm-1": 581, "symmetry": "Ag", "relative_intensity": null, "raman_active": true, "kinetic_energy": "O 98%", "motion": "stretches Ho–O"}]}, "structure": {"cell": {"a": 10.371, "b": 3.432, "c": 12.053}, "sites": [["Ba", "4c", 0.2469, 0.25, 0.1492], ["Ho", "4c", 0.0736, 0.25, 0.3891], ["Ho", "4c", 0.0779, 0.25, 0.8913], ["O", "4c", 0.0701, 0.25, 0.5742], ["O", "4c", 0.2905, 0.25, 0.8423], ["O", "4c", 0.385, 0.25, 0.518], ["O", "4c", 0.4813, 0.25, 0.2828]], "relaxed_in": "r²SCAN", "starting_structure": "a calculated one from the Materials Project"}, "ground_state": {"method": "r²SCAN", "program": "our DFT code", "energy_above_hull_meV_per_atom": 0, "magnetic_order_without_4f_moments": "none"}, "notes_on_the_results": {"notes": ["The Born charges, as means over directions and each element's atoms, are 2.68 for Ba, 3.80 for Ho and −2.57 for O. A line's dipole needn't follow from the mean Born charges, since their principal values run from −3.11 to −2.05 for O.", "The remaining notes are on the crystal's structure and ground state.", "Learned potentials relaxed some other structures of this formula and put them higher, and DFT didn't calculate them, so one may still be lower."]}, "run_times": {"this_property": ["Our DFT code, r²SCAN DFPT Γ-point phonons, permittivity and Born charges with their ground state (28 atoms, 24 k-points, 24-point k-mesh for the field's response in a reduced basis): 13 min on 16 vCPUs (AMD EPYC)."]}}